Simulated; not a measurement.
{"formula": "CaCu2O4", "space_group": "Pbcm", "property": "band gap under pressure", "method": {"name": "r²SCAN, from cells of slightly less and more volume with the shape and atoms relaxed, at 0 K", "program": "dft", "known_error": "In our tests of r²SCAN on nine mostly stiff crystals without moments, the gap's dE/d ln V was on average 1.0 eV from the measured one and its dE/dP 7 meV per GPa, though a soft crystal's error per GPa can be many times that."}, "notes": ["The remaining notes are on the crystal's structure and ground state.", "In our tests on oxides and fluorides of Cu or Ag that is beyond divalent, the gap in r²SCAN was typically 45 to 65% narrower than HSE06's, which may itself be too wide."], "caution": "Some of these results are doubtful; see the notes after them.", "values": {"gap_slope_with_pressure_meV_per_GPa": -6.0, "gap_slope_with_log_volume_eV": 0.44, "least_direct_gap_slope_with_log_volume_eV": -0.1, "hydrostatic_bulk_modulus_GPa": 74.3}, "structure": {"cell": {"a": 3.409, "b": 10.147, "c": 9.22}, "sites": [["Ca", "4d", 0.0969, 0.1551, 0.25], ["Cu", "8e", 0.368, 0.6123, 0.5688], ["O", "4c", 0.9297, 0.25, 0], ["O", "4d", 0.3972, 0.8133, 0.25], ["O", "8e", 0.3854, 0.542, 0.1121]], "relaxed_in": "r²SCAN", "starting_structure": "a calculated one from the Alexandria database"}, "ground_state": {"method": "r²SCAN", "program": "dft", "energy_above_hull_meV_per_atom": 24, "band_gap_eV": 0.85, "magnetic_order": "none"}, "notes_on_the_results": {"notes": ["With 2% less and more volume (steps of 0.02 in ln V), and the shape and atoms relaxed, the pressure changes by +1.55 and −1.42 GPa, which is a bulk modulus of 74.3 GPa. Each 1% of volume changes a by 0.52%, b by 0.37% and c by 0.11%.", "The r²SCAN gap changes by −10 meV when squeezed and by +7 meV when stretched, so dE/d ln V is 0.44 eV and dE/dP is −6.0 meV per GPa.", "The least direct gap changes by +2 meV when squeezed and by −2 meV when stretched, so its dE/d ln V is −0.10 eV and its dE/dP is 1.3 meV per GPa.", "A slope of under 1 eV in the volume is within the method's error, so even its sign is unsure.", "The remaining notes are on the crystal's structure and ground state.", "The crystal lies 24 meV per atom above another structure of this formula, one from the Materials Project in space group I4_1/a."]}, "run_times": {"this_property": ["r²SCAN relaxation in a fixed cell, 6 runs (28 atoms, 126 k-points): from 14 s (1 step) to 28 s (4 steps) on 16 vCPUs (AMD EPYC), summing to 2.3 min.", "r²SCAN single point with band energies, 3 runs (28 atoms, 84 k-points, bands at 38 k-points): 15 to 17 s each on 16 vCPUs (AMD EPYC), summing to 48 s.", "Together these used 49 vCPU-minutes."]}}